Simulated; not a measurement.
{"material": "amorphous SiO₂/largely crystalline HfO₂ with an oxide layer of 75% Th and 25% Ba", "family": "dipole layers between amorphous silica and largely crystalline hafnia", "design": {"dopant": "Th", "codopant": "Ba", "share": 25}, "added_cations_1e14_per_cm2": {"Ba": 1.81, "Th": 5.44}, "method": "Learned potentials made this structure. NEP89 quenched the two films, and PET-MAD relaxed them, and then, with every mass set to 25 u, melted the middle of the stack at 5000 K, held it at 3200 K for 4.5 ps, cooled it to 1400 K in 9 ps and then to 100 K, and relaxed it. r²SCAN at 500 eV (PAW, Γ point, dipole correction) then relaxed it for up to 12 steps, towards 0.12 eV/Å. Atoms tagged 0 stayed where the potentials put them, and those tagged 2 moved as one body. The undoped stacks' and crystalline oxides' values were calculated beforehand in the DFT code, with the same PAW files. A threshold shift is the vacuum step of a blank, which is the same stack with a layer of HfO₂, less this stack's.", "check_against_measurements": "This method missed its check: for six elements, differences between mean shifts were 0.32 V off, where 0.25 was allowed and predicting no change gives 0.44. That supports a large change's direction, and not its size. The other quantities are unchecked. No measured shift was compared for Ba. No measured shift was compared for Th.", "limits": "There is no silicon channel, gate metal or fixed charge, and the layer was put at the interface by hand. The potentials have no explicit long-range electrostatics. PET-MAD's energies favour large dipoles more than r²SCAN's do, so it probably exaggerates differences between layers. The slab's free faces can set its gap. The melt's height is fixed by an assumed volume for each oxide, which the added thickness mostly repeats.", "note": "This is one small glass. Its step scatters from glass to glass by 0.6 to 1.2 V, depending on the layer, so only the mean of many is a prediction. A state's shares are as the DFT code divides it among the atoms, and another division would give other shares.", "zero_of_the_shifts": "The blank only adds HfO₂ to HfO₂, which should shift nothing, yet its vacuum step lies 0.26 ± 0.05 V from that of the stack with no layer, for an unknown cause. So the zero of these shifts is unsure by about that much, and those from the blank were mostly more negative than the measured ones.", "threshold_shift_of_all_cells_V": {"mean": -0.793, "standard_error": 0.072, "cells": 128, "mean_from_the_stack_with_no_layer": -0.529}, "r2SCAN": {"vacuum_step_hafnia_less_silica_eV": -1.239, "slab_gap_eV": 4.111, "highest_filled_state_shares": {"O": 0.95, "Si": 0.02, "Hf": 0.01, "Th": 0.02, "Ba": 0.0}, "lowest_empty_state_shares": {"O": 0.4, "Si": 0.0, "Hf": 0.59, "Th": 0.01, "Ba": 0.0}, "threshold_shift_V": -0.175, "largest_force_left_eV_per_angstrom": 0.099, "dopants": {"Ba": {"effective_coordination_number": 5.02, "oxygen_bond_angstrom": 2.718, "share_of_its_oxygens_on_Si": 0.3, "share_of_its_oxygens_on_Hf": 0.5}, "Th": {"effective_coordination_number": 5.94, "oxygen_bond_angstrom": 2.344, "share_of_its_oxygens_on_Si": 0.29, "share_of_its_oxygens_on_Hf": 0.61}}, "Si_O_Si_bridges": 43, "oxygens_on_one_Si": 10, "O_O_bonds": 0}, "structure_from_the_learned_potentials": {"cell_angstrom": [10.5, 10.5, 30.0], "elements": "O O O O O Si Si O Si Si Si O Si Si O O O Si O Si Si O O Si Si Si O O O O O Si O O O O O O O O Si O O O Si O O O O O O O O Si O O O Si Si O Si Si Si O Si O Si O O O O O Hf O O O Hf O Hf O O O O O O O Hf O O O Hf Hf O O O O Hf O O O O O O Hf Hf O Hf O Hf O O Hf O O Hf Hf O O Hf O Hf O Hf O Hf O Hf O O Hf O Hf O O Hf O O O O O O O Hf Hf O Th Th O O Th O O Th O O O O O O O O Th Ba Ba O Th", "tags": "1010110000001111001011010011000100110011101000010101110010110100101101102112222212121122122122212121111111122221112221122112111222121212212112111111111111111111111111", "positions_angstrom": [[7.574, 9.717, 12.2], [6.463, 9.793, 5.396], [5.871, 4.928, 12.455], [7.145, 3.904, 5.776], [6.91, 2.852, 13.418], [9.209, 0.906, 9.122], [5.062, 9.721, 6.234], [4.737, 3.018, 6.32], [2.286, 0.317, 6.313], [1.471, 7.931, 7.582], [6.609, 5.971, 8.669], [3.157, 4.156, 8.05], [9.735, 5.472, 11.843], [1.682, 7.161, 10.629], [1.328, 7.996, 9.254], [2.668, 8.007, 11.658], [5.326, 6.929, 8.294], [5.747, 4.28, 6.511], [0.382, 6.645, 11.515], [3.699, 2.698, 7.509], [9.043, 10.325, 11.924], [5.22, 2.592, 11.138], [3.79, 0.089, 5.677], [5.601, 3.258, 12.565], [8.681, 3.822, 6.344], [6.807, 9.943, 8.663], [9.534, 10.303, 10.291], [6.126, 7.503, 12.087], [4.597, 8.189, 6.124], [6.177, 4.528, 8.062], [0.676, 4.201, 8.688], [3.926, 2.113, 10.265], [8.748, 3.639, 7.964], [8.982, 10.395, 5.456], [8.342, 6.208, 12.302], [6.802, 5.84, 10.22], [1.889, 9.407, 7.025], [8.011, 6.479, 7.948], [9.831, 2.246, 9.831], [7.581, 0.852, 8.994], [2.181, 4.397, 9.313], [4.516, 2.015, 8.728], [5.599, 9.205, 16.296], [9.978, 0.842, 7.673], [9.97, 1.032, 6.057], [5.452, 10.163, 7.773], [8.366, 7.775, 5.634], [2.641, 3.223, 10.363], [2.732, 6.909, 7.33], [10.327, 9.612, 12.59], [0.962, 0.732, 5.449], [4.857, 9.678, 11.916], [3.104, 0.854, 10.804], [3.54, 9.053, 12.643], [9.45, 2.54, 5.697], [2.49, 1.681, 7.187], [0.911, 9.767, 16.618], [7.912, 9.303, 5.975], [6.275, 9.009, 11.554], [6.513, 9.057, 9.952], [9.066, 6.73, 6.688], [6.805, 6.075, 11.806], [4.341, 6.862, 6.985], [4.889, 5.607, 6.08], [4.759, 8.009, 15.471], [9.337, 5.275, 6.006], [9.734, 3.76, 9.235], [0.903, 2.004, 13.782], [0.046, 7.358, 7.018], [2.396, 5.797, 10.082], [9.345, 4.755, 10.418], [7.828, 9.237, 7.608], [9.608, 9.361, 23.064], [9.434, 5.883, 20.928], [6.39, 3.731, 19.618], [0.22, 0.611, 22.785], [6.939, 7.611, 24.155], [5.788, 2.361, 24.594], [4.348, 2.359, 23.075], [2.98, 9.353, 24.537], [6.56, 0.46, 18.499], [0.536, 5.862, 24.6], [8.449, 8.473, 15.939], [5.788, 5.864, 24.594], [6.969, 5.945, 20.708], [3.906, 2.456, 20.798], [6.94, 4.112, 24.16], [2.978, 5.856, 24.548], [3.975, 0.158, 18.789], [0.221, 4.109, 22.788], [9.605, 2.361, 23.067], [0.176, 9.132, 18.229], [2.942, 0.61, 22.59], [5.468, 4.109, 22.779], [2.979, 2.352, 24.553], [6.924, 9.424, 20.514], [9.606, 5.861, 23.063], [5.972, 5.272, 17.453], [0.536, 2.358, 24.604], [4.022, 7.312, 18.882], [9.442, 9.276, 20.889], [1.607, 5.992, 20.519], [0.08, 0.729, 19.172], [2.672, 4.154, 20.479], [0.096, 5.877, 19.173], [5.058, 2.434, 16.407], [5.383, 9.29, 19.176], [5.469, 7.607, 22.769], [4.351, 5.857, 23.074], [2.946, 7.597, 22.589], [8.227, 2.365, 24.532], [8.042, 7.659, 20.411], [8.752, 9.897, 18.221], [8.108, 1.054, 15.533], [1.688, 7.606, 24.174], [1.686, 4.106, 24.18], [8.196, 4.111, 22.576], [3.332, 4.83, 15.948], [2.86, 5.971, 17.423], [8.196, 0.615, 22.575], [6.936, 0.612, 24.158], [10.486, 2.619, 16.426], [7.498, 10.116, 16.609], [8.227, 9.362, 24.525], [0.419, 2.72, 18.29], [8.788, 2.245, 20.713], [8.464, 0.327, 20.068], [2.943, 4.099, 22.596], [0.537, 9.359, 24.602], [4.353, 9.358, 23.066], [9.25, 7.36, 18.732], [1.688, 0.607, 24.176], [6.594, 7.57, 18.762], [0.224, 7.612, 22.78], [8.129, 4.146, 20.466], [5.788, 9.361, 24.588], [8.228, 5.865, 24.527], [4.188, 9.178, 20.898], [8.198, 7.609, 22.573], [1.569, 8.963, 19.787], [4.145, 5.842, 21.006], [5.466, 0.611, 22.773], [5.496, 5.752, 19.357], [2.866, 7.607, 20.523], [3.447, 7.559, 16.294], [9.132, 2.759, 14.393], [4.911, 2.287, 18.521], [3.846, 4.55, 18.814], [10.123, 4.432, 12.979], [1.172, 1.096, 11.952], [2.359, 2.049, 18.238], [7.909, 4.698, 15.488], [5.43, 4.307, 15.253], [5.849, 6.805, 15.264], [9.354, 4.269, 18.818], [1.087, 7.085, 17.771], [9.201, 1.361, 12.388], [2.491, 10.143, 13.223], [1.394, 4.573, 18.297], [4.341, 3.179, 13.579], [1.193, 2.851, 20.471], [2.226, 0.729, 20.237], [0.778, 8.326, 14.576], [2.519, 1.474, 15.615], [4.105, 8.343, 13.995], [7.696, 6.527, 16.67]]}, "structure_after_r2SCAN": {"cell_angstrom": [10.5, 10.5, 30.0], "elements": "O O O O O Si Si O Si Si Si O Si Si O O O Si O Si Si O O Si Si Si O O O O O Si O O O O O O O O Si O O O Si O O O O O O O O Si O O O Si Si O Si Si Si O Si O Si O O O O O Hf O O O Hf O Hf O O O O O O O Hf O O O Hf Hf O O O O Hf O O O O O O Hf Hf O Hf O Hf O O Hf O O Hf Hf O O Hf O Hf O Hf O Hf O Hf O O Hf O Hf O O Hf O O O O O O O Hf Hf O Th Th O O Th O O Th O O O O O O O O Th Ba Ba O Th", "tags": "1010110000001111001011010011000100110011101000010101110010110100101101102112222212121122122122212121111111122221112221122112111222121212212112111111111111111111111111", "positions_angstrom": [[7.543, 9.637, 12.185], [6.463, 9.793, 5.396], [5.89, 4.832, 12.372], [7.145, 3.904, 5.776], [6.901, 2.75, 13.343], [9.185, 0.897, 9.108], [5.062, 9.721, 6.234], [4.737, 3.018, 6.32], [2.286, 0.317, 6.313], [1.471, 7.931, 7.582], [6.609, 5.971, 8.669], [3.157, 4.156, 8.05], [9.713, 5.471, 11.835], [1.668, 7.137, 10.614], [1.331, 7.993, 9.249], [2.654, 7.957, 11.655], [5.326, 6.929, 8.294], [5.747, 4.28, 6.511], [0.355, 6.64, 11.48], [3.699, 2.698, 7.509], [9.001, 10.254, 11.881], [5.271, 2.494, 11.036], [3.79, 0.089, 5.677], [5.627, 3.158, 12.455], [8.681, 3.822, 6.344], [6.807, 9.943, 8.663], [9.491, 10.257, 10.235], [6.06, 7.446, 12.044], [4.597, 8.189, 6.124], [6.177, 4.528, 8.062], [0.676, 4.201, 8.688], [3.92, 2.064, 10.24], [8.748, 3.639, 7.964], [8.982, 10.395, 5.456], [8.32, 6.221, 12.279], [6.832, 5.822, 10.204], [1.889, 9.407, 7.025], [8.011, 6.479, 7.948], [9.833, 2.224, 9.816], [7.56, 0.869, 8.975], [2.185, 4.373, 9.316], [4.516, 2.015, 8.728], [5.607, 8.848, 16.347], [9.978, 0.842, 7.673], [9.97, 1.032, 6.057], [5.452, 10.163, 7.773], [8.366, 7.775, 5.634], [2.649, 3.189, 10.352], [2.732, 6.909, 7.33], [10.29, 9.527, 12.504], [0.962, 0.732, 5.449], [4.829, 9.646, 11.859], [3.098, 0.784, 10.703], [3.526, 9.029, 12.613], [9.45, 2.54, 5.697], [2.49, 1.681, 7.187], [0.91, 9.474, 16.439], [7.912, 9.303, 5.975], [6.24, 8.954, 11.523], [6.518, 9.026, 9.928], [9.066, 6.73, 6.688], [6.786, 6.036, 11.787], [4.341, 6.862, 6.985], [4.889, 5.607, 6.08], [4.743, 7.775, 15.367], [9.337, 5.275, 6.006], [9.736, 3.745, 9.233], [0.883, 2.015, 13.585], [0.046, 7.358, 7.018], [2.387, 5.773, 10.083], [9.335, 4.72, 10.426], [7.828, 9.237, 7.608], [9.58, 9.019, 22.816], [9.413, 5.554, 20.687], [6.395, 3.428, 19.377], [0.193, 0.269, 22.536], [6.912, 7.268, 23.907], [5.76, 2.019, 24.346], [4.321, 2.017, 22.826], [2.952, 9.01, 24.288], [6.593, 0.195, 18.33], [0.508, 5.519, 24.352], [8.461, 8.286, 15.656], [5.761, 5.522, 24.346], [6.956, 5.605, 20.508], [3.898, 2.125, 20.554], [6.912, 3.77, 23.912], [2.951, 5.514, 24.3], [3.982, -0.142, 18.593], [0.194, 3.767, 22.539], [9.577, 2.019, 22.819], [0.162, 8.796, 18.008], [2.915, 0.267, 22.341], [5.44, 3.767, 22.53], [2.952, 2.009, 24.305], [6.891, 9.095, 20.281], [9.579, 5.519, 22.815], [5.956, 5.023, 17.219], [0.508, 2.016, 24.356], [4.0, 6.963, 18.635], [9.409, 8.932, 20.643], [1.58, 5.674, 20.303], [0.068, 0.387, 18.971], [2.624, 3.815, 20.215], [0.068, 5.548, 18.954], [5.045, 2.144, 16.218], [5.376, 8.973, 18.906], [5.442, 7.265, 22.521], [4.323, 5.515, 22.826], [2.918, 7.255, 22.34], [8.199, 2.023, 24.284], [8.011, 7.334, 20.188], [8.748, 9.585, 17.992], [8.105, 0.88, 15.403], [1.66, 7.264, 23.925], [1.659, 3.764, 23.932], [8.168, 3.769, 22.327], [3.255, 4.471, 15.778], [2.828, 5.64, 17.222], [8.168, 0.273, 22.327], [6.909, 0.27, 23.909], [10.505, 2.36, 16.27], [7.522, 9.911, 16.416], [8.199, 9.02, 24.277], [0.391, 2.374, 18.142], [8.765, 1.914, 20.481], [8.425, 0.003, 19.834], [2.916, 3.757, 22.348], [0.509, 9.017, 24.353], [4.325, 9.015, 22.818], [9.213, 7.037, 18.487], [1.661, 0.265, 23.927], [6.579, 7.221, 18.584], [0.196, 7.27, 22.531], [8.118, 3.818, 20.234], [5.76, 9.019, 24.339], [8.2, 5.523, 24.279], [4.172, 8.825, 20.651], [8.17, 7.267, 22.324], [1.564, 8.616, 19.54], [4.116, 5.499, 20.764], [5.438, 0.269, 22.524], [5.487, 5.419, 19.15], [2.86, 7.266, 20.281], [3.419, 7.221, 16.087], [9.147, 2.666, 14.309], [4.928, 1.966, 18.336], [3.856, 4.209, 18.582], [10.109, 4.484, 13.002], [1.14, 1.0, 11.826], [2.337, 1.744, 18.087], [7.951, 4.509, 15.366], [5.406, 4.067, 15.141], [5.82, 6.591, 15.037], [9.357, 3.929, 18.605], [1.025, 6.709, 17.497], [9.143, 1.287, 12.327], [2.452, 10.106, 13.149], [1.412, 4.218, 18.207], [4.329, 3.049, 13.408], [1.169, 2.473, 20.325], [2.214, 0.381, 20.021], [0.682, 8.084, 14.382], [2.503, 1.378, 15.401], [4.139, 8.372, 13.967], [7.674, 6.372, 16.473]]}, "run_times": ["melt and quench of 2 cells with the learned potential PET-MAD, 64 runs (166 atoms): 2,287 to 4,981 s each on 4 vCPUs (AMD EPYC, Intel Xeon).", "r²SCAN relaxation, 128 runs (166 atoms): 161 to 1,592 s each on 16 vCPUs (AMD EPYC, Intel Xeon).", "HSE06 single point, 4 runs (166 atoms): 442 to 631 s each on 16 vCPUs (AMD EPYC)."]}